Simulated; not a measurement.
{"formula": "Ba4GaSbO8", "space_group": "Cmmm", "property": "vacancy", "of": {"defect": "Ga vacancy", "charge": 0}, "method": {"name": "r²SCAN supercell, relaxed in a fixed cell", "program": "dft", "known_error": "In 25 pure metals the vacancy's energy was 0.3 eV from the measured one on average and up to 1.1 eV off, and five vacancies other than O's in compounds with a gap were 0.2 to 1.1 eV too low; no alloy or metallic compound was checked, and of magnetic compounds only two oxides, whose O vacancies were 0.3 and 0.9 eV too high."}, "notes": ["It is in a supercell of 84 atoms that repeats every 11.6 Å.", "In the compound the chemical potential of Ga is at most its element's, and wherever it is lower, the vacancy costs less by as much.", "Only the neutral defect was calculated, though in a crystal with a gap a charged one may cost less.", "The values leave out spin–orbit coupling.", "The remaining notes are on the crystal's structure and ground state.", "The gap in r²SCAN is typically 20 to 30% too narrow, by our tests."], "caution": "Some of these results are doubtful; see the notes after them.", "values": {"formation_energy_with_its_atom_put_in_its_element_eV": 8.21, "the_same_with_no_atom_moved_eV": 9.7, "element_as": "α-Ga (space group Cmce)", "change_of_net_moment_muB": 3.0}, "structure": {"cell": {"a": 5.8, "b": 13.136, "c": 5.794}, "sites": [["Ba", "4i", 0, 0.3535, 0], ["Ba", "4j", 0, 0.1435, 0.5], ["Ga", "2a", 0, 0, 0], ["Sb", "2c", 0.5, 0, 0.5], ["O", "4i", 0, 0.1468, 0], ["O", "4j", 0, 0.347, 0.5], ["O", "8o", 0.2566, 0, 0.2563]], "relaxed_in": "r²SCAN", "starting_structure": "a calculated one, made by putting other elements into a structure from the Materials Project or the Crystallography Open Database and relaxing it with the learned potential PET-OMat"}, "ground_state": {"method": "r²SCAN", "program": "dft", "energy_above_hull_meV_per_atom": 0, "magnetic_order": "none"}, "notes_on_the_results": {"notes": ["Relaxing moves the nearest atoms: 6 O by 0.10 to 0.41 Å outwards.", "The crystal's gap in r²SCAN is 3.37 eV, and the vacancy leaves 2.0 empty states in it, about 0.7 eV above the valence band, and 1.0 holes in the valence band or near it. Electrons or holes crowd the band of so small a cell, and an estimate of that, 0.10 eV, has been taken off the energy. Even so, the vacancy's energy can lie 0.5 eV from a lone one's.", "Many real oxides, nitrides and halides trap a hole on one or two anions beside a cation's vacancy, and a functional without exact exchange tends to spread it. So such a vacancy's empty levels may lie much deeper in the gap, and nothing here shows that it is a shallow acceptor.", "A learned potential (PET-OMat) gave DFT its first guess. It also pushed the atoms around this vacancy to look for other minima, and the lowest that it reached in that way led DFT to a higher form. From the undistorted crystal, DFT reached the same energy. Six further starting structures for DFT had a new bond between two of the vacancy's anions, or one anion moved into the empty site. Those gave no clearly lower form. Also relaxed: the same site from a pushed guess, 0.32 eV higher (its largest move is O's 1.21 Å and its shortest new contact is O–O at 1.49 Å); the same site from a starting structure with bonded anions, 1.89 eV higher (its largest move is O's 0.73 Å, its shortest new contact is O–O at 1.51 Å and its highest filled level lies about 0.7 eV above the valence band); the same site from a starting structure with bonded anions, 1.99 eV higher (its largest move is O's 0.73 Å, its shortest new contact is O–O at 1.51 Å and its highest filled level lies about 0.8 eV above the valence band); the same site from a starting structure with bonded anions, 2.41 eV higher."]}, "run_times": {"this_property": ["The learned potential PET-OMat, relaxations of a supercell with a vacancy (83 atoms, 1 defect position): 49 s on 16 vCPUs (AMD EPYC).", "r²SCAN relaxation in a fixed cell, 19 runs (8 k-points): from 20 s (84 atoms, 5 steps) to 3.8 min (83 atoms, spin-polarised, 12 steps) on 16 vCPUs (AMD EPYC), summing to 28 min.", "r²SCAN single point, 20 runs (83 atoms, spin-polarised): from 22 s to 2.2 min (both of those: 8 k-points) on 16 vCPUs, summing to 19 min.", "r²SCAN single point, 2 runs (14 atoms): 9 s (48 k-points) and 12 s (96 k-points) on 4 vCPUs (AMD EPYC).", "Together these used 13 vCPU-hours.", "Its runs, timed or not, include those on the perfect crystal, but not any shared ones behind its element's energy."]}}